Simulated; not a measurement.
{"formula": "SrPtZn", "space_group": "Pnma", "property": "Seebeck coefficient against doping and temperature", "of": {"carriers": "electrons"}, "method": {"name": "Boltzmann equation at a constant relaxation time, on r²SCAN's bands with spin–orbit coupling", "program": "The DFT code and BoltzTraP2 26.3.1", "known_error": "In our tests on six undoped semimetals at 300 K, it had the wrong sign in four, and missed the measured coefficients by 9 to 177 μV/K. In later tests with the DFT code on ScAs and WSi₂, whose bands overlap by over 1 eV, it had the right signs, and missed their small coefficients by up to 7 μV/K. Our only test on a doped crystal whose bands overlap by over 0.1 eV in r²SCAN was Cu₃SbSe₄, which is really a semiconductor, and there it missed measured coefficients by up to 340 μV/K."}, "notes": ["Each mass is that of one parabolic band with as many electrons and the same conductivity or Seebeck coefficient. Those are of the electrons alone, and count the undoped crystal's own among them.", "The values without an axis are for grains of all orientations side by side.", "While one sign of carrier conducts, the coefficient depends on how the relaxation time changes with energy, and not on its length. The second set of values has scattering in proportion to the density of states, which in doped crystals missed measurements by more, nearly always falling short, and sometimes had the wrong sign. Among undoped semimetals it had the measured sign in CoSi, NbP, NbAs, TaAs and ScAs, but on r²SCAN's bands not in Fe₂VAl.", "Doping only moves the Fermi level in the static crystal's bands, which is crude at 10²¹ per cm³. Phonon drag and polarons are left out, and whether the crystal can be so doped or so heated isn't calculated."], "caution": "Some of these results are doubtful; see the notes after them.", "structure": {"cell": {"a": 7.448, "b": 4.502, "c": 7.785}, "sites": [["Sr", "4c", 0.0085, 0.25, 0.1935], ["Pt", "4c", 0.2978, 0.25, 0.903], ["Zn", "4c", 0.1652, 0.25, 0.5794]], "relaxed_in": "r²SCAN", "starting_structure": "a calculated one from the Materials Cloud three-dimensional crystals database, as copied in the data set Massive Atomic Diversity"}, "values": {"seebeck_coefficient_microvolt_per_K": null}, "ground_state": {"method": "r²SCAN", "program": "dft", "energy_above_hull_meV_per_atom": 6, "magnetic_order": "none"}, "notes_on_the_results": {"notes": ["The interpolation misses further points by about 14 meV, which is more than our check allows. So the figures are only a guide, and aren't counted as this crystal's values.", "The undoped crystal's own electrons and holes change the coefficient by 10 μV/K or more up to 10²¹ per cm³ at 300 K, up to 10²¹ at 600 K and up to 10²¹ at 900 K, and the second set's often at heavier doping and lower temperature too. Those values, of which some even have their sign reversed, hang on the overlap, and on giving electrons and holes the same relaxation time.", "The bands have an overlap of 1.36 eV, against an overlap of 1.35 eV without spin–orbit coupling. A narrow gap or an overlap can change much with the method, and these results with it.", "Within 0.3 eV of their bottom, the conduction bands have minima at a point near k = (0.08, 0.43, 0.04) (4 valleys). Here k is in the reciprocal axes of the conventional cell. Valleys with a barrier of under 15 meV between them count as one.", "BoltzTraP2 interpolated the bands from 735 k-points that symmetry leaves distinct, and misses further points in and around the overlap by about 14 meV.", "If the real crystal has a gap, even HSE06 may leave it too narrow or closed, since the structure was relaxed without one, which can move the bonds that set it.", "The undoped values hang on the overlap, and the coefficient above all on the assumption that electrons and holes have the same relaxation time.", "No doping that was calculated gives the coefficient the carriers' own sign, so they have no power factor.", "The remaining notes are on the crystal's structure and ground state.", "The crystal lies 6 meV per atom above another structure of this formula, one from Alexandria in space group P6_3/mmc."]}, "run_times": {"this_property": ["r²SCAN+SOC single point with band energies, 6 runs (12 atoms, 192 k-points): from 37 s (bands at 39 k-points) to 2.2 min (bands at 227 k-points) on 16 vCPUs (AMD EPYC), summing to 7.3 min.", "BoltzTraP2, band interpolation and Boltzmann transport (12 atoms, 12 bands, 735 irreducible k-points): 16 s on 4 vCPUs (Intel Xeon).", "BoltzTraP2, band interpolation and search for valleys (12 atoms, 12 bands, 735 irreducible k-points): 12 s on 4 vCPUs (Intel Xeon).", "Together these used 2.0 vCPU-hours."]}}